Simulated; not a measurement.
{"what": "The least recoil energy that knocks F off a surface, as in sputtering and in the ion step of plasma atomic layer etching", "surface": "Si(100)-(2×1), with one Cl on each dimer atom, then modified (Cl replaced by F: 1 in the cell, or 0.8 per nm²)", "kick": "It's given to the F atom, along the outward normal.", "series": "Other records change the material, its ending, the modifier, its coverage, the kicked atoms or the angle.", "method": "Born–Oppenheimer molecular dynamics in plane-wave PAW DFT, with r²SCAN in VASP, a cutoff of 400 eV and no dipole correction. It has a shifted 2×2 mesh, Gaussian smearing of 0.08 eV, whose free energy it follows, and the PAW files Cl, F, H and Si.", "search": "The kicked atoms are given one common velocity, and the rest start still, at 0 K. Velocity Verlet moves them on VASP's forces, with no thermostat and a time step that keeps each move under about 0.1 Å. As bonds stretch, the electrons are solved again from spin-polarised starts, and a lower state is taken. A trial near the threshold then goes back to about where that state became the lower. The energy that it still gains is added to the outward motion of the kicked atoms and their ligands. A trial ends once the leading atom has turned back, or has come clear, with whatever it carries, by 2.5 Å more than the covalent radii's sum and at least 4 Å, or by 0.8 Å less once it's over the whole slab and pulled by under 0.2 eV/Å. One that does neither in 1.6 ps or 700 steps, or that nears the slab's next image, counts as not leaving. One that is clear counts as leaving if it has energy to spare. That is its kinetic energy along the normal, less the binding that remains and the numerical drift of the total energy, of which a hot molecule, or one with atoms that weren't kicked, is charged only its rise's share. The binding comes from the slab and the fragment calculated apart, each neutral and as it stands. Kicks are tried until one that takes it off and one that doesn't lie within 6%. That assumes that a stronger kick never does less, which can fail where the atom runs into others or can take them with it. Where that seemed likely, a weaker kick was tried too.", "limits": "This is one site and one direction, and counts only the first flight. What leaves is taken to be neutral, and the electrons stay in their lowest state that was found. Their total spin is free to change, which a real flight may be too quick for, and would then cost more. There are no vibrations, which would spread the threshold, and no spin–orbit coupling, which would lower it for a heavy open-shell atom. It isn't the ion energy at which sputtering begins, since an ion passes on only part of its energy, and that has to be turned outwards.", "check_against_measurements": "Three thresholds in r²SCAN were checked against electron-beam damage. A threshold's largest part is the energy to free an atom, which was checked by 24 elements' cohesive energies, without zero-point or spin–orbit terms. In r²SCAN those are a mean of 0.36 eV (6%) off, and the differences between elements 0.51 eV (25%), of which 94% have the right sign. The three thresholds meet the marks that were set beforehand, but those differences miss theirs, of 20%, so a comparison between elemental solids is rough. Its bonds to other elements weren't checked.", "slab": "Cl₇FH₁₆Si₅₆, over 118 Å². The slab was cut from the bulk crystal, with 7 atomic layers and an H-capped back. The lowest 2 layers and their H are held. The modified layer is the lowest, in r²SCAN+rVV10 in our DFT code, of those that learned potentials proposed after 4,230 trial structures. A plasma leaves a layer that is less ordered, and often thicker. Its lattice is r²SCAN+rVV10's, from our DFT code. Its free atoms were relaxed in r²SCAN in VASP, to a largest force of 0.03 eV/Å.", "threshold_in_r²SCAN": {"eV": 6.74, "between_eV": [6.521, 6.88], "found": "where the spare energy vanishes, by interpolation", "the_F_leaves_just_above_it_as": "F", "ratio_to_the_frozen_removal_energy": 1.17}, "the_kicked_atoms": {"about": "In r²SCAN, before the kick. Bonds are judged by distance, up to 1.25 times the covalent radii's sum, but none is counted between a compound's cations, and only one for an H on a non-metal. Bader's charges scatter by about 0.1 e between like atoms, and divide a bond between the host's own atoms unreliably.", "kicked_mass_Da": 19.0, "depth_of_the_F_under_the_highest_atom_Å": 0.44, "bonds_to_the_rest_Å": {"F–Si": [1.61]}, "Bader_charges_e": {"the_kicked_F": -0.85, "mean_of_the_atoms_that_hold_it": {"Si": 0.83}}, "the_slab's_gap_on_these_k_points_eV": 1.53}, "frozen_removal_energy": {"about": "The energy to take the kicked atoms far away with every atom frozen, theirs and the slab's, as single points on the r²SCAN structure. The slab and the free atoms are each neutral, and each the lowest that a few starting spins led to. The other methods start from r²SCAN's electronic states, and only rVV10 has long-range dispersion. Nothing relaxes, so it's more than a desorption energy.", "eV": {"r²SCAN": 5.75, "r²SCAN+rVV10": 5.8, "PBEsol": 6.11, "RPBE": 5.53, "HSE06": 5.64}, "the_methods": "agree that it costs energy", "spread_eV": 0.59, "spread_%_of_r²SCAN's": 10.2, "moments_in_r²SCAN_μB": {"free F": 1, "the slab that is left": 1.0}}, "trials_in_r²SCAN": [{"kick_eV": 6.521, "outcome": "F comes clear, but would fall back", "after_fs": 85, "steps_calculated": 41, "highest_rise_Å": 2.92, "kinetic_energy_along_the_normal_eV": 0.23, "binding_that_remains_eV": 0.49, "spare_eV": -0.3, "gained_by_changes_of_spin_state_eV": 0.03, "drift_of_the_total_energy_%_of_the_kick": 0.6}, {"kick_eV": 6.88, "outcome": "F leaves", "after_fs": 68, "steps_calculated": 36, "highest_rise_Å": 2.95, "kinetic_energy_along_the_normal_eV": 0.69, "binding_that_remains_eV": 0.46, "spare_eV": 0.2, "gained_by_changes_of_spin_state_eV": 0.04, "drift_of_the_total_energy_%_of_the_kick": 0.5}, {"kick_eV": 8.357, "outcome": "F leaves", "after_fs": 46, "steps_calculated": 33, "highest_rise_Å": 2.93, "kinetic_energy_along_the_normal_eV": 2.47, "binding_that_remains_eV": 0.46, "spare_eV": 1.95, "gained_by_changes_of_spin_state_eV": 0.09, "drift_of_the_total_energy_%_of_the_kick": 0.7}], "the_slowest_flight_that_left": {"about": "In r²SCAN, after the kick of 6.88 eV. The rise, the kinetic energy and the pull are along the normal, for the centre of mass of the kicked atoms with any ligands that hung on them, less any that have broken away. Their moment is that within the PAW spheres, which hold only part of it.", "columns": ["fs", "rise_Å", "kinetic_energy_eV", "the_cell's_potential_energy_eV", "pull_back_eV_per_Å", "moment_μB"], "rows": [[6.75, 0.53, 5.2, 1.64, 4.1, 0.0], [14.91, 1.06, 3.26, 3.34, 3.13, 0.0], [25.34, 1.59, 1.87, 4.57, 2.22, 0.0], [36.36, 2.02, 1.23, 5.31, 1.16, 0.47], [52.53, 2.53, 0.83, 5.77, 0.41, 0.55]], "hardest_pull_eV_per_Å": 4.16, "at_a_rise_of_Å": 0.45, "as_F_comes_clear": {"angle_from_the_normal_deg": 18, "kinetic_energy_of_its_sideways_motion_eV": 0.07, "kinetic_energy_of_the_slab_eV": 0.34, "largest_move_of_an_atom_of_the_slab_Å": 0.47}}, "least_energy_of_a_particle_that_could_give_the_kick": {"about": "By the kinematics of one elastic head-on collision, from the r²SCAN threshold. They hold only for one direct hit from behind the atom, as by an electron that has crossed a thin foil, and aren't thresholds for a plasma's ions.", "an_ion_eV": {"He": 11.7, "Ne": 6.74, "Ar": 7.71, "Kr": 11.2, "Xe": 15.3}, "an_electron_keV": 55.4}, "tests_of_the_method": {"The frozen removal energy in r²SCAN on a Γ-centred 3×3 mesh": {"eV": 5.75, "difference_eV": 0.0, "difference_%": 0.0}}, "structure": {"about": "In Å, with atoms counted from 0.", "cell": [[10.872, 0.0, 0.0], [0.0, 10.872, 0.0], [0.0, 0.0, 24.9]], "symbols": ["Si", "Si", "Si", "Si", "Si", "Si", "Si", "Si", "Si", "Si", "Si", "Si", "Si", "Si", "Si", "Si", "H", "H", "H", "H", "H", "H", "H", "H", "H", "H", "H", "H", "H", "H", "H", "H", "Si", "Si", "Si", "Si", "Si", "Si", "Si", "Si", "Si", "Si", "Si", "Si", "Si", "Si", "Si", "Si", "Si", "Si", "Si", "Si", "Si", "Si", "Si", "Si", "Si", "Si", "Si", "Si", "Si", "Si", "Si", "Si", "Si", "Si", "Si", "Si", "Si", "Si", "Si", "Si", "Cl", "Cl", "Cl", "Cl", "Cl", "Cl", "Cl", "F"], "positions": [[5.436, 5.436, 2.927], [8.154, 8.154, 2.927], [5.436, 0.0, 2.927], [8.154, 2.718, 2.927], [0.0, 5.436, 2.927], [2.718, 8.154, 2.927], [0.0, 0.0, 2.927], [2.718, 2.718, 2.927], [9.513, 6.795, 4.286], [1.359, 9.513, 4.286], [9.513, 1.359, 4.286], [1.359, 4.077, 4.286], [4.077, 6.795, 4.286], [6.795, 9.513, 4.286], [4.077, 1.359, 4.286], [6.795, 4.077, 4.286], [4.63, 4.63, 2.004], [6.241, 6.241, 2.004], [7.348, 7.348, 2.004], [8.959, 8.959, 2.004], [4.632, 10.068, 2.0], [6.24, 0.804, 2.0], [7.35, 1.914, 2.0], [8.958, 3.522, 2.0], [0.804, 6.24, 2.0], [10.068, 4.632, 2.0], [3.522, 8.958, 2.0], [1.914, 7.35, 2.0], [0.805, 0.805, 2.004], [10.066, 10.066, 2.004], [1.913, 1.913, 2.004], [3.523, 3.523, 2.004], [8.177, 5.413, 5.643], [0.02, 8.132, 5.644], [8.132, 0.021, 5.642], [10.85, 2.739, 5.642], [2.696, 5.457, 5.642], [5.415, 8.175, 5.642], [2.739, 10.851, 5.643], [5.457, 2.698, 5.644], [1.358, 6.793, 7.076], [4.077, 9.513, 7.075], [1.358, 1.36, 6.924], [4.077, 4.079, 6.926], [6.796, 6.794, 6.921], [9.51, 9.512, 6.926], [6.797, 1.36, 7.076], [9.514, 4.075, 7.078], [0.002, 5.433, 8.478], [2.717, 8.152, 8.469], [-0.002, 0.001, 8.247], [2.717, 2.72, 8.246], [5.44, 5.438, 8.247], [8.152, 8.15, 8.247], [5.437, 0.001, 8.47], [8.157, 2.716, 8.477], [4.142, 6.731, 9.725], [6.858, 9.448, 9.724], [4.013, 1.425, 9.72], [6.732, 4.142, 9.727], [9.447, 6.857, 9.727], [1.293, 9.576, 9.721], [9.581, 1.292, 9.735], [1.426, 4.008, 9.734], [3.228, 4.934, 10.938], [5.942, 7.648, 10.933], [2.225, 0.493, 10.935], [4.935, 3.219, 10.937], [7.651, 5.938, 10.942], [10.37, 8.654, 10.937], [8.656, 10.362, 10.938], [0.512, 2.206, 10.947], [2.763, 5.455, 12.874], [2.754, -0.035, 12.852], [8.137, 5.452, 12.883], [5.43, 2.721, 12.871], [10.868, 8.159, 12.871], [8.134, 10.827, 12.874], [0.02, 2.698, 12.884], [5.551, 8.04, 12.446]], "held_atoms": [0, 1, 2, 3, 4, 5, 6, 7, 8, 9, 10, 11, 12, 13, 14, 15, 16, 17, 18, 19, 20, 21, 22, 23, 24, 25, 26, 27, 28, 29, 30, 31], "kicked_atoms": [79], "direction_of_the_kick": [0, 0, 1], "moves_of_over_0.2_Å_by_the_end_of_the_trial_at_6.88_eV": {"Si 56": [0.08, 0.1, 0.23], "Si 57": [-0.1, -0.08, 0.23], "Si 65": [-0.05, 0.05, 0.46], "F 79": [0.35, -0.34, 2.95]}}, "run_times": ["r²SCAN relaxation in VASP (80 atoms): 245 s on 32 vCPUs (AMD EPYC).", "single point in VASP (r²SCAN), 7 runs (79 to 80 atoms): 51 to 438 s each on 32 vCPUs (AMD EPYC, Intel Xeon).", "single points of a free atom or molecule in VASP, in several spin states (r²SCAN) (1 atoms): 45 s on 16 vCPUs (AMD EPYC).", "a leg of a r²SCAN trajectory in VASP, 4 runs (80 atoms): 3,140 to 4,653 s each on 32 vCPUs (AMD EPYC).", "single points in VASP (r²SCAN, r²SCAN+rVV10, PBEsol, RPBE), 2 runs (79 to 80 atoms): 175 to 250 s each on 32 vCPUs (AMD EPYC).", "single points of a free atom or molecule in VASP, in several spin states (r²SCAN, r²SCAN+rVV10, PBEsol, RPBE) (1 atoms): 59 s on 16 vCPUs (AMD EPYC).", "r²SCAN single point in VASP, with Bader's charges by critic2 (80 atoms): 111 s on 32 vCPUs (AMD EPYC).", "single points in VASP (r²SCAN, HSE06), 2 runs (79 to 80 atoms): 1,159 to 2,025 s each on 32 vCPUs (AMD EPYC, Intel Xeon).", "single points of a free atom or molecule in VASP, in several spin states (r²SCAN, HSE06) (1 atoms): 47 s on 16 vCPUs (AMD EPYC)."]}